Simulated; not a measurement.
{"formula": "CuWO4", "space_group": "P-1", "property": "relaxed structure and ground state", "method": {"name": "AM05", "program": "VASP 6.6.1", "in_general": "The crystal is relaxed with density functional theory in VASP, a plane-wave PAW code, using AM05, a GGA functional, with spin. DFT starts from a learned potential's guess (PET-MAD or PET-OMat) where that lies near the starting structure, and from the starting structure too where the guess goes far. A few collinear magnetic orders are tried wherever a moment survives, and the relaxation keeps the starting symmetry unless such an order lowers it. All this is at 0 K, for perfectly ordered crystals, without zero-point energy, spin–orbit coupling, a Hubbard U or long-range dispersion forces. VASP gives the energies, forces and stresses, and our own optimiser moves the atoms and the cell, with the stress corrected for the finite cutoff."}, "structure": {"cell": {"a": 4.785, "b": 4.88, "c": 5.984, "alpha": 86.64, "beta": 79.85, "gamma": 85.55}, "sites": [["Cu", "2i", 0.0098, 0.2544, 0.3477], ["W", "2i", 0.4796, 0.256, 0.8326], ["O", "2i", 0.2296, 0.9039, 0.3798], ["O", "2i", 0.2535, 0.4351, 0.6582], ["O", "2i", 0.2861, 0.9526, 0.9198], ["O", "2i", 0.2898, 0.4299, 0.1241]], "relaxed_in": "AM05", "starting_structure": "a measured one from the Crystallography Open Database", "before_relaxation": {"space_group": "P-1", "cell": {"a": 4.71, "b": 4.885, "c": 5.845, "alpha": 88.35, "beta": 82.8, "gamma": 87.49}, "sites": [["Cu", "2i", 0.0065, 0.2445, 0.3392], ["W", "2i", 0.4775, 0.2553, 0.8271], ["O", "2i", 0.2365, 0.9015, 0.3802], ["O", "2i", 0.2527, 0.4255, 0.6433], ["O", "2i", 0.2825, 0.9465, 0.909], ["O", "2i", 0.2845, 0.4271, 0.1222]]}}, "values": {"volume_Å3_per_atom": 11.42, "density_g_per_cm3": 7.55, "band_gap_eV": 0.48, "least_direct_gap_eV": 0.52, "magnetic_order": "antiferromagnetic", "net_spin_moment_μB_per_formula_unit": 0.0, "largest_atomic_spin_moment_μB": 0.51}, "measured": ["Measured at an unlisted temperature: a = 4.710 Å, b = 4.885 Å, c = 5.845 Å, α = 88.35°, β = 82.80° and γ = 87.49° (Schofield et al., Acta Crystallographica B, 1997; COD 2101692). The relaxed volume is 2.8% larger. In the measured cell, the relaxed fractional coordinates put every atom within 0.11 Å of its measured place."], "notes_on_the_results": {"notes": ["Relaxed CuWO₄: space group P-1, 12 atoms in the primitive cell, 11.42 Å³ per atom, 7.55 g/cm³", "Neighbours: Cu has 6 O (4 at 1.90 to 1.97 and 2 at 2.59 to 2.61 Å) [1 more O at 3.07 Å]. W has 6 O at 1.78 to 2.17 Å [WO₆ octahedron, uneven bonds, angles 73 to 103°]. O1 has 1 W at 1.87 Å and 2 Cu at 1.95 and 1.97 Å. O2 has 1 W at 1.78 Å and 2 Cu at 1.90 and 2.59 Å. O3 has 2 W at 1.81 and 2.17 Å (103° apart) and 1 Cu at 2.61 Å. O4 has 1 Cu at 1.93 Å and 2 W at 2.01 and 2.02 Å. The shortest Cu–Cu distance is 2.99 Å, W–W 3.13 Å and Cu–W 3.43 Å.", "Elemental O couldn't be calculated in AM05, so there is no formation energy.", "Magnetism: antiferromagnetic, with no net moment. Spins are opposed in all of the Cu–Cu pairs at 2.99 Å and in none at 3.08 Å. The spins form alternating (1 −1 2) layers, 2.3 Å apart. The moments within atomic spheres, whose radii are about 0.4 of each atom's shortest bond and so grow with it, are Cu ±0.51, O2 ±0.05, O4 ±0.05 μB.", "This is the lowest state found from 13 collinear starts. On the structure relaxed from parallel spins, rougher runs with fewer k-points give the states these energies in meV per Cu, by the share of Cu–Cu pairs that are opposed: this order (all at 2.95 Å, none at 3.09 Å and none at 4.71 Å), −48; all at 2.95 Å, all at 3.09 Å and all at 4.71 Å, −38; all at 2.95 Å, none at 3.09 Å and all at 4.71 Å, −36; none at 2.95 Å, none at 3.09 Å and all at 4.71 Å, −33; parallel, 0. With each relaxed and with the full k-points, this state lies 50 meV per Cu below parallel spins. The list leaves out further states, from −22 up. In the list, the state at 0 is a metal.", "Band gap (AM05): 0.48 eV, indirect. The least direct gap is 0.52 eV. That is in the zone of the magnetic cell, which is twice as large as the crystal's primitive cell and folds its bands."]}, "run_times": {"this_calculation": ["VASP, AM05 single point, 9 runs (12 atoms): from 53 s (40 k-points, spin-polarised, light settings) to 12 min (360 k-points, spin-polarised) on 16 vCPUs, summing to 29 min.", "VASP, AM05 single point, 10 runs (24 atoms, spin-polarised): from 3.1 min (54 k-points, light settings) to 41 min (60 k-points, light settings) on 32 vCPUs, summing to 2.8 h.", "The learned potential PET-OMat, finite-difference Hessian to precondition DFT's relaxation, 2 runs: 11 s (12 atoms) and 12 s (24 atoms) on 4 vCPUs (AMD EPYC).", "VASP, AM05 relaxation (12 atoms, 160 k-points, spin-polarised, 4 steps): 14 min on 16 vCPUs (AMD EPYC).", "VASP, AM05 relaxation (24 atoms, 40 k-points, spin-polarised, 5 steps): 29 min on 32 vCPUs (AMD EPYC).", "VASP, AM05 single point with band energies (24 atoms, 80 k-points, bands at 281 k-points, spin-polarised): 67 min on 32 vCPUs (Intel Xeon).", "Together these used 153 vCPU-hours."]}}